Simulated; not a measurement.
{"formula": "La2ScPt2", "space_group": "P4/mbm", "property": "relaxed structure and formation energy", "method": {"name": "r²SCAN", "program": "our DFT code", "known_error": "On alloys and other crystals with few anions or none in our tests, it missed measured formation enthalpies by 0.05 eV per atom and volumes by 1.5% on average. Its competing phases and elements may have used any of our builds. Put on one zero, their energies agreed within 0.13 meV per atom in nine of ten, but about one magnetic run in fifty ended in another state."}, "notes": ["A learned potential took the relaxation's first steps, and DFT finished it. No distortion of lower symmetry was looked for, except any that an order of spins or orbitals brings, so the crystal may be unstable against one.", "The values with spin–orbit coupling rest on a further run, with no atom moved and the spins started along c. All the others leave it out. In our tests on six compounds, our DFT code and VASP differed by 0.01 eV per atom on average in the coupling's effect on the formation energy.", "The hull is built from a list of measured and predicted phases of these elements, in the same method. Most of those were relaxed by a learned potential and then loosely by DFT, which in a few left the potential's cell as it was.", "In our tests the cohesive energies of 22 transition metals missed by 0.4 eV per atom on average, and a compound carries its elements' errors in proportion.", "The states at the Fermi level are averaged over about 0.1 eV.", "The formation energy is relative to double hcp La, hcp Sc (ferromagnetic in r²SCAN, unlike the real metal; the moments lower that metal by about 40 meV per Sc atom) and fcc Pt.", "Our list of phases has no other structure of this formula, so none was compared."], "caution": "Some of these results are doubtful; see the notes after them.", "values": {"formation_energy_eV_per_atom": -1.018, "energy_above_hull_meV_per_atom": 84, "cohesive_energy_eV_per_atom": 5.67, "band_gap_eV": 0.0, "states_at_fermi_level_per_eV_per_atom": 1.08, "unenhanced_sommerfeld_coefficient_mJ_per_K2_per_mol_of_atoms": 2.55, "density_g_per_cm3": 9.5, "volume_Å3_per_atom": 24.92, "magnetic_order": "ferromagnetic", "kind_of_order_is_decided_in_this_method": false, "net_moment_μB_per_formula_unit": 0.27, "formation_energy_with_spin_orbit_eV_per_atom": -0.997, "band_gap_with_spin_orbit_eV": 0.0, "dimensions_of_bonding": 3, "is_polar": false, "nearest_neighbours_Å": {"La–Pt": 2.96, "Sc–Pt": 2.97}, "neighbours": {"La": "6 Pt (2 at 2.96 and 4 at 3.18 Å), 4 Sc at 3.55 Å and 1 La at 3.66 Å", "Sc": "4 Pt at 2.97 Å and 8 La at 3.55 Å [distorted cuboctahedron]", "Pt": "6 La (2 at 2.96 and 4 at 3.18 Å), 2 Sc at 2.97 Å and 1 Pt at 3.06 Å"}, "lowest_mixture_of_other_formulas": [{"formula": "La4Pt3", "space_group": "R-3c", "share_of_atoms": 0.7, "formation_energy_eV_per_atom": -1.126, "structure_is_from": "Alexandria"}, {"formula": "Sc2Pt", "space_group": "Pnma", "share_of_atoms": 0.3, "formation_energy_eV_per_atom": -1.047, "structure_is_from": "the Materials Project"}], "energy_above_that_mixture_meV_per_atom": 84}, "structure": {"cell": {"a": 7.707, "c": 4.196}, "sites": [["La", "4g", 0.168, 0.668, 0], ["Sc", "2b", 0, 0, 0.5], ["Pt", "4h", 0.3595, 0.8595, 0.5]], "relaxed_in": "r²SCAN", "before_relaxation": {"source": "a calculated one from the Alexandria database", "space_group": "P4/mbm", "cell": {"a": 7.722, "c": 4.202}, "sites": [["La", "4g", 0.1669, 0.6669, 0], ["Sc", "2b", 0, 0, 0.5], ["Pt", "4h", 0.3587, 0.8587, 0.5]]}}, "notes_on_the_results": {"notes": ["The magnetic order is undecided, since the lowest states are too close to rank with confidence. DFT often gives a metal weak moments that the real one lacks, so this one's may not be real.", "Its states at the Fermi level have no value with spin–orbit coupling, since the ground state and the further runs with it and without it don't all have the same net moment, which may or may not be the coupling's doing.", "The moments vanish in a run with spin–orbit coupling, so the magnetic order that is given may exist only without it."]}, "run_times": {"relaxation_and_ground_state": ["The learned potential PET-MAD, first guess at the structure, which DFT may not use (10 atoms): 11 s on 4 vCPUs (Intel Xeon).", "Our DFT code, r²SCAN single point, 7 runs (10 atoms): from 8 s (160 k-points, light settings) to 29 s (160 k-points, spin-polarised, light settings) on 4 vCPUs (AMD EPYC), summing to 2.2 min.", "Our DFT code, r²SCAN single point, 4 runs (10 atoms, spin-polarised): from 12 s to 22 s (both of those: 160 k-points, light settings) on 16 vCPUs (AMD EPYC), summing to 66 s.", "Our DFT code, r²SCAN relaxation (10 atoms, 160 k-points, spin-polarised, 6 steps): 22 s on 16 vCPUs (AMD EPYC).", "Our DFT code, r²SCAN single point with band energies (10 atoms, 350 k-points, bands at 109 k-points, spin-polarised): 36 s on 16 vCPUs (Intel Xeon).", "Our DFT code, r²SCAN single point with density of states (10 atoms, 108 k-points, 864-point k-mesh for the density of states, spin-polarised): 21 s on 16 vCPUs (AMD EPYC).", "Our DFT code, r²SCAN+SOC single point with density of states, 2 runs (10 atoms, 108 k-points, 864-point k-mesh for the density of states): 56 to 67 s each on 16 vCPUs (AMD EPYC).", "Our DFT code, r²SCAN+SOC single point with density of states (10 atoms, 108 k-points, 864-point k-mesh for the density of states): 8.0 min on 16 vCPUs (AMD EPYC).", "Together these used 3.5 vCPU-hours."]}}